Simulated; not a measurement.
{"formula": "MgCu5Al2", "space_group": "P4/mmm", "property": "optical response and colour of a metal", "method": {"name": "r²SCAN", "program": "dft", "known_error": "In our tests on 21 metals, its reflectance near 633 nm missed the measured one by 4 percentage points in the median, but by 19 to 28 in copper, TiN and AuAl₂, and in an earlier test by 38 in VN."}, "notes": ["The spectrum is that of independent particles, without local fields or spin–orbit coupling. The free electrons' damping isn't calculated, but taken as 0.1 eV. The transitions between bands are smeared by 0.1 eV, and their lifetimes, which would smooth peaks and dips, are left out.", "A reflectance is a flat surface's at normal incidence, and the colour is that of its mirror reflection in daylight. They and ε are means over polarisations. The film is free-standing and has that mean ε, and the sunlight is AM1.5G. The sphere is far smaller than the wavelength, and a value for a range is a mean over photon energy. The dip is the lowest clear local minimum from 390 to 750 nm, and its place is only rough.", "r²SCAN puts the filled d bands of Cu too high, so any transitions from them begin too low, in a true metal by some tenths of an eV.", "The lowest plasmon is taken as the first energy at which ε₁ rises through zero with an ε₂ under 2, or under 5 if that zero is sharp. The strongest peak of energy loss can lie far higher. Over 8 eV ε₁ often grazes zero, so the plasmon can be many eV wide, and another zero could have counted. Its energy hasn't been tested against measurement."], "values": {"unscreened_plasma_energy_of_free_electrons_eV": 8.1, "least_unscreened_plasma_energy_over_polarisations_eV": 7.88, "polarisation_of_plasmon_and_onset": "none, as they are those of the mean ε", "lowest_plasmon_eV": 15.1, "interband_onset_eV": null, "reflectance_percent": {"450 nm": 57, "550 nm": 48, "633 nm": 37, "650 nm": 43}, "permittivity_at_633_nm": {"ε1": 0.34, "ε2": 7.1}, "dip_in_reflectance": {"wavelength_nm": 620, "reflectance_percent": 37}, "interband_ε2": {"0.5 eV": 36, "0.75 eV": 11, "1 eV": 5.8, "1.25 eV": 2.8, "1.5 eV": 2.1, "2 eV": 7.6, "3 eV": 16, "5 eV": 5.9}, "colour_CIELAB": {"L*": 74, "a*": -5, "b*": -10, "C*": 11}, "sunlight_absorbed_by_an_opaque_piece_percent": 27, "daylight_through_a_10_nm_film_percent": 31, "width_of_hyperbolic_range_eV": 0.0, "absorption_of_a_small_sphere_in_water_um2_per_um3": {"400 to 700 nm": 18, "700 to 1350 nm": 3.3}, "mean_interband_ε2_from_800_to_2500_nm": 8.4}, "structure": {"cell": {"a": 4.175, "c": 5.937}, "sites": [["Mg", "1a", 0, 0, 0], ["Cu", "1d", 0.5, 0.5, 0.5], ["Cu", "4i", 0, 0.5, 0.2631], ["Al", "1b", 0, 0, 0.5], ["Al", "1c", 0.5, 0.5, 0]], "relaxed_in": "r²SCAN", "starting_structure": "a calculated one from the Open Quantum Materials Database"}, "ground_state": {"method": "r²SCAN", "program": "dft", "energy_above_hull_meV_per_atom": 60, "magnetic_order": "none"}, "notes_on_the_results": {"notes": ["The free electrons' plasma energy is 8.10 eV (8.2 across c and 7.9 along c). The mean ε₁ first rises through zero at 1.95 eV, but with an ε₂ of 6.8 that is too damped to count as a plasmon. The lowest zero that is sharp, or has little loss, is the plasmon at 15.10 eV.", "Up to 8 eV, the mean ε₂ of the transitions between bands has a local peak of 18 at 2.6 eV. It is already over 1 at 0.3 eV, the lowest energy that is looked at, so no onset is given. A clear window, in which it stays under 1 just above the plasmon, is looked for only where the plasmon lies under 5 eV.", "At 633 nm, by axis, ε is −1.0 + 6.1i across c and 3.0 + 9.0i along c. Depending on the polarisation, it reflects 38% across c and 35% along c, a contrast of 3 points.", "Between 0.5 and 5 eV, a small sphere of it in water absorbs with its most prominent peak at 1.86 eV, where its cross-section for each volume is 37 μm² per μm³ and ε is −4.8 + 4.6i for the polarisation that absorbs most. By 5 eV that cross-section has risen further, to 90. The sphere's plasmon needs ε₁ near −3.5 and a small ε₂.", "From 2.31 eV to 2.48 eV, ε₁ is negative for one polarisation and positive for another, and that is the widest of several such stretches. But to count as hyperbolic it has to be larger in size than ε₂ in both, and no such range is 0.05 eV wide. Within that stretch it comes nearest at 2.38 eV, where ε is 1.3 + 16i across c and −1.5 + 21i along c."]}, "run_times": {"this_property": ["r²SCAN single point with independent-particle optics (8 atoms, 576 k-points, 91 bands, k·p interpolation between the k-points): 84 s on 4 vCPUs (AMD EPYC)."]}}